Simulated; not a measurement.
{"material": "PtZn on Si(110)", "family": "metallic compounds on silicon and germanium", "design": {"semiconductor": "Si", "face": "(110)", "contact": "PtZn"}, "name": "PtZn on Si(110)", "semiconductor": "Si", "semiconductor_face": "(110)", "contact": "PtZn", "contact_structure": "relaxed from COD 1522602", "contact_space_group": "P4/mmm", "spin": "none, so any magnetic order is left out", "terminating_element": null, "segregated_element": null, "method": "Periodic cells of alternating semiconductor and contact, each with two interfaces and its own orientation of the contact, which takes the strain. The learned potential PET-MAD chose each cell's endings and arrangement. Our DFT code then relaxed all but the semiconductor's middle in r²SCAN (PAW, 480 eV). A barrier joins r²SCAN's Fermi level to the bulk's HSE06 band edges through the electrostatic potential in that middle, with spin–orbit coupling in the valence edge. It and the interface energy are means of the cell's two interfaces. The interface energy is against the bulk semiconductor and the strained contact, whose strain energy is the learned potential's, at the chemical potentials given, which are in the middle of any range that is left free, and against the pure element for any added atoms. That with no reservoir has each cell at the potentials that favour it least, of those that the two crystals allow. A relaxation has settled once its forces are under 0.12 eV/Å and the next step promises under 0.03 eV, or once they are under 0.35 eV/Å and two steps have gained under 0.03 eV.", "check_against_measurements": {"summary": "This method failed its comparison with measurements on such contacts. Against published barriers of 12 compound contacts on Si and Ge, half of them sputtered nitrides and most with one reading, it was 0.30 eV off (root mean square). The difference between two contacts was 0.36 eV off, which is worse than the 0.26 eV of predicting none, and had the right sign in only 7 of 18 pairs that differ by 0.2 eV or more. Three of the nitrides, including the worst miss, had an amorphous layer at the interface, which the calculation lacks, but it fails without them too. SiGe and interface energies are unchecked. So these values are this method's, and aren't known to be a real contact's.", "properties": {}}, "notes": ["every interface is clean and at 0 K; the search lets the outer 3 to 4 Å of each crystal mix, which for a reactive metal can take up most or all of the contact, as that may be only 11 Å thick", "the search is short and can miss the lowest arrangement, and the barriers have no image lowering or band bending", "the k-mesh is shifted to leave out the zone's centre, so states at a band's very edge aren't sampled; a negative barrier means that the Fermi level lies in the band, and its size is rough", "VASP supplied the band edges' small steps from the k-mesh to the true extrema, and the spin–orbit shift"], "caution": "Some of these results are doubtful; see the notes after them.", "electron_barrier_eV": 0.6, "hole_barrier_eV": 0.52, "hse06_band_gap_eV": 1.12, "interface_energy_J_per_m2": 0.15, "interface_energy_with_no_reservoir_J_per_m2": 0.8, "values_are": "means over the cells", "cells_without_a_result": 0, "barrier_standard_error_eV": 0.07, "barrier_standard_error_is": "from the 0.14 eV by which such a contact's cells usually scatter", "chemical_potentials_against_the_elements_eV": {"Si": 0.0, "Pt": -0.63, "Zn": -0.63}, "cells": [{"contact_face": "(001)", "contact_strains_percent": [6.5, 0.4], "area_angstrom2": 104.6, "formula": "Pt61Si129Zn48", "electron_barrier_eV": 0.56, "hole_barrier_eV": 0.55, "interface_energy_J_per_m2": 0.2, "depth_of_the_deepest_atom_whose_bonding_differs_from_the_bulks_angstrom": 3.7, "k_mesh": [4, 2, 1], "largest_force_eV_per_angstrom": 0.094, "relaxation_settled": true, "thickest_mixed_layer_angstrom": 2.2, "contact_atoms": 109, "contact_atoms_over_3.6_angstrom_from_the_semiconductors": 66, "structure_from_the_learned_potential": {"lattice_angstrom": [[-7.693, 5.44, 0.0], [-3.846, -10.879, 0.0], [2.509, 3.393, 39.661]], "species": ["Pt", "Pt", "Pt", "Pt", "Pt", "Pt", "Pt", "Pt", "Pt", "Pt", "Pt", "Pt", "Zn", "Zn", "Zn", "Zn", "Zn", "Zn", "Zn", "Zn", "Zn", "Zn", "Zn", "Zn", "Pt", "Pt", "Pt", "Pt", "Pt", "Pt", "Pt", "Pt", "Si", "Pt", "Pt", "Si", "Si", "Si", "Pt", "Si", "Si", "Si", "Pt", "Si", "Si", "Si", "Si", "Si", "Si", "Si", "Si", "Si", "Si", "Si", "Si", "Si", "Si", "Si", "Si", "Si", "Si", "Si", "Si", "Si", "Si", "Si", "Si", "Si", "Si", "Si", "Si", "Si", "Si", "Si", "Si", "Si", "Si", "Si", "Si", "Si", "Si", "Si", "Si", "Si", "Si", "Si", "Si", "Si", "Si", "Si", "Si", "Si", "Si", "Si", "Si", "Si", "Si", "Si", "Si", "Si", "Si", "Si", "Si", "Si", "Si", "Si", "Si", "Si", "Si", "Si", "Si", "Si", "Si", "Si", "Si", "Si", "Si", "Si", "Si", "Si", "Si", "Si", "Si", "Si", "Si", "Si", "Si", "Si", "Si", "Si", "Si", "Si", "Si", "Si", "Si", "Si", "Si", "Si", "Si", "Si", "Si", "Si", "Si", "Si", "Si", "Si", "Si", "Si", "Si", "Si", "Si", "Si", "Si", "Si", "Si", "Si", "Pt", "Si", "Si", "Si", "Si", "Si", "Pt", "Si", "Pt", "Si", "Si", "Si", "Pt", "Pt", "Pt", "Pt", "Pt", "Pt", "Pt", "Pt", "Pt", "Pt", "Zn", "Zn", "Zn", "Zn", "Zn", "Zn", "Zn", "Zn", "Zn", "Zn", "Zn", "Zn", "Pt", "Pt", "Pt", "Pt", "Pt", "Pt", "Pt", "Pt", "Pt", "Pt", "Pt", "Pt", "Zn", "Zn", "Zn", "Zn", "Zn", "Zn", "Zn", "Zn", "Zn", "Zn", "Zn", "Zn", "Pt", "Pt", "Pt", "Pt", "Pt", "Pt", "Pt", "Pt", "Pt", "Pt", "Pt", "Pt", "Zn", "Zn", "Zn", "Zn", "Zn", "Zn", "Zn", "Zn", "Zn", "Zn", "Zn", "Zn"], "cartesian_positions_angstrom": [[-7.962, 4.236, -16.708], [-5.041, 3.359, -16.708], [-6.035, -8.387, -16.628], [-7.916, -4.806, -16.621], [-3.133, -0.298, -16.612], [-6.043, 0.637, -16.625], [-10.892, -3.843, -16.608], [-6.982, -2.102, -16.604], [-4.079, -3.019, -16.543], [-8.89, 1.532, -16.527], [-9.907, -1.142, -16.512], [-5.027, -5.697, -16.492], [-9.912, -5.741, -15.154], [-1.21, 0.62, -15.116], [-4.168, 1.637, -15.091], [-5.126, -1.247, -15.028], [-8.922, -2.981, -15.03], [-6.966, -6.646, -14.974], [-6.905, 2.544, -14.982], [-7.903, -0.326, -14.956], [-6.032, -3.853, -14.928], [-2.067, -2.129, -14.924], [-4.185, -7.484, -14.836], [-3.107, -4.774, -14.806], [-3.173, -0.182, -13.669], [-10.906, -3.977, -13.488], [-8.067, -4.902, -13.327], [-8.509, 1.555, -13.21], [-5.216, -5.569, -13.104], [-5.987, 0.147, -13.004], [-7.235, -2.313, -12.981], [-9.871, -1.157, -13.001], [-9.415, -6.813, -12.976], [-3.54, -3.035, -12.818], [-4.135, 2.208, -12.562], [-1.284, 0.48, -12.472], [-9.23, -3.248, -11.932], [-5.609, -3.535, -11.846], [-5.395, -8.157, -11.787], [-4.303, -1.015, -11.778], [-7.982, -0.375, -11.792], [-7.14, -6.534, -11.749], [-7.676, 4.11, -11.711], [-6.335, 2.101, -11.649], [-3.834, -6.497, -11.4], [-1.781, -2.784, -11.342], [-5.701, -9.43, -9.793], [-7.684, 5.401, -9.749], [-9.558, -4.12, -9.731], [-3.829, 0.02, -9.677], [-7.646, -5.515, -9.649], [-5.771, -4.111, -9.575], [-5.804, 1.323, -9.508], [-7.757, 0.04, -9.498], [-3.803, -5.363, -9.4], [-1.921, -4.001, -9.373], [-9.612, -2.79, -7.75], [-5.768, -8.198, -7.749], [-7.667, 4.146, -7.72], [-3.846, -1.306, -7.714], [-5.76, -2.682, -7.715], [-7.668, -6.825, -7.705], [-5.776, 2.757, -7.667], [-7.727, -1.413, -7.68], [-3.832, -6.866, -7.637], [-1.908, -2.607, -7.557], [-5.756, -4.073, -5.79], [-5.784, 1.367, -5.767], [-1.924, -4.081, -5.74], [-5.766, -9.518, -5.786], [-9.599, -4.092, -5.778], [-3.857, 0.023, -5.769], [-7.674, -5.448, -5.783], [0.011, 0.015, -5.767], [-3.841, -5.45, -5.758], [-7.703, -0.006, -5.775], [-3.846, -1.36, -3.846], [-7.693, -6.8, -3.846], [-7.693, 4.08, -3.846], [-3.846, -6.8, -3.846], [-7.693, -1.36, -3.846], [-5.77, -8.159, -3.846], [-5.77, -2.72, -3.846], [-9.616, -2.72, -3.846], [-1.923, -2.72, -3.846], [-5.77, 2.72, -3.846], [-5.77, -9.519, -1.923], [-5.77, -4.08, -1.923], [-9.616, -4.08, -1.923], [-1.923, -4.08, -1.923], [-5.77, 1.36, -1.923], [-3.846, -5.44, -1.923], [-3.846, 0.0, -1.923], [-7.693, 0.0, -1.923], [0.0, 0.0, -1.923], [-7.693, -5.44, -1.923], [-3.846, -6.8, 0.0], [-3.846, -1.36, 0.0], [-7.693, -1.36, 0.0], [-7.693, 4.08, 0.0], [-7.693, -6.8, 0.0], [-1.923, -2.72, 0.0], [-5.77, -8.159, 0.0], [-5.77, 2.72, 0.0], [-9.616, -2.72, 0.0], [-5.77, -2.72, 0.0], [-1.923, -4.08, 1.923], [-5.77, -9.519, 1.923], [-5.77, 1.36, 1.923], [-9.616, -4.08, 1.923], [-5.77, -4.08, 1.923], [0.0, 0.0, 1.923], [-3.846, -5.44, 1.923], [-7.693, -5.44, 1.923], [-7.693, 0.0, 1.923], [-3.846, 0.0, 1.923], [-7.693, 4.08, 3.846], [-3.846, -6.8, 3.846], [-7.693, -6.8, 3.846], [-7.693, -1.36, 3.846], [-3.846, -1.36, 3.846], [-9.616, -2.72, 3.846], [-1.923, -2.72, 3.846], [-5.77, -2.72, 3.846], [-5.77, 2.72, 3.846], [-5.77, -8.159, 3.846], [-9.622, -4.092, 5.766], [-1.923, -4.052, 5.812], [-5.764, -4.094, 5.759], [-5.773, 1.356, 5.764], [-5.786, -9.531, 5.768], [-7.705, 0.014, 5.739], [-0.008, -0.0, 5.764], [-3.856, -0.014, 5.78], [-7.7, -5.443, 5.789], [-3.828, -5.428, 5.755], [-7.712, -1.416, 7.583], [-3.847, -6.851, 7.615], [-5.791, -8.113, 7.645], [-5.774, 2.733, 7.669], [-5.792, -2.746, 7.684], [-7.673, 4.118, 7.712], [-3.863, -1.375, 7.745], [-7.716, -6.782, 7.74], [-9.624, -2.778, 7.717], [-1.9, -2.673, 7.799], [-7.668, -0.062, 9.45], [-3.982, -5.514, 9.501], [-5.785, 1.336, 9.549], [-3.727, 0.132, 9.581], [-5.872, -4.143, 9.572], [-5.693, -9.366, 9.595], [-1.981, -4.308, 9.629], [-3.864, -10.863, 9.663], [-9.608, -4.055, 9.738], [-7.756, -5.579, 9.792], [-2.542, -2.023, 10.285], [-7.758, -1.389, 11.338], [-3.66, -6.594, 11.532], [-5.724, 2.453, 11.606], [-5.942, -3.017, 11.617], [-0.624, -1.134, 11.658], [-9.608, -2.731, 11.671], [-6.112, -8.448, 11.76], [-7.885, -6.843, 11.852], [-3.466, -0.467, 11.953], [-1.964, -3.884, 12.011], [-8.428, -4.601, 12.441], [-5.842, -0.791, 12.656], [-3.886, -2.65, 12.721], [-7.64, 2.382, 12.956], [-1.558, 0.441, 13.171], [-4.249, 1.501, 13.169], [-10.282, -5.896, 13.213], [-8.498, -0.322, 13.298], [-4.496, -7.798, 13.384], [-3.567, -5.212, 13.419], [-6.366, -4.314, 13.505], [-7.346, -2.261, 14.776], [-6.412, 0.495, 14.792], [-5.434, 3.173, 14.82], [-3.539, -0.549, 14.826], [-3.447, -9.604, 14.916], [-0.665, -1.383, 14.909], [-10.157, -1.528, 14.93], [-8.38, -5.072, 14.964], [-1.666, -3.996, 14.965], [-6.398, -8.606, 14.987], [-5.456, -6.056, 15.078], [-4.505, -3.232, 15.072], [-4.507, 1.321, 16.424], [-8.288, -0.5, 16.464], [-7.356, 2.234, 16.474], [-6.472, -4.117, 16.537], [-5.478, -1.357, 16.508], [-1.608, 0.39, 16.539], [-4.409, -7.813, 16.569], [-2.586, -2.254, 16.552], [-10.224, -5.967, 16.558], [-9.253, -3.231, 16.585], [-3.468, -5.055, 16.581], [-7.41, -6.859, 16.598], [-3.498, -9.608, 18.188], [-8.333, -5.041, 18.226], [-5.442, -5.951, 18.154], [-0.613, -1.418, 18.157], [-5.451, 3.068, 18.186], [-6.424, -8.687, 18.164], [-1.552, -4.121, 18.137], [-6.405, 0.434, 18.167], [-3.576, -0.445, 18.162], [-2.508, -6.851, 18.19], [-7.354, -2.27, 18.192], [-4.519, -3.193, 18.14], [-10.25, -5.968, 19.809], [-7.36, -6.878, 19.799], [-4.477, -7.775, 19.776], [-7.373, 2.224, 19.812], [-4.484, 1.306, 19.857], [-1.599, 0.386, 19.772], [-8.327, -0.471, 19.818], [-5.439, -1.38, 19.827], [-2.56, -2.3, 19.734], [-9.287, -3.222, 19.821], [-6.391, -4.121, 19.775], [-3.514, -5.016, 19.738], [-3.544, -9.613, 21.42], [-8.322, -5.069, 21.392], [-5.418, -5.966, 21.386], [-0.64, -1.41, 21.449], [-5.473, 3.119, 21.458], [-6.378, -8.689, 21.435], [-1.618, -4.068, 21.421], [-6.432, 0.429, 21.468], [-3.464, -0.53, 21.443], [-2.586, -6.82, 21.397], [-7.363, -2.275, 21.413], [-4.433, -3.198, 21.389]]}, "structure_relaxed_in_r2scan": {"lattice_angstrom": [[-7.693, 5.44, 0.0], [-3.846, -10.879, 0.0], [2.5, 3.401, 39.752]], "species": ["Pt", "Pt", "Pt", "Pt", "Pt", "Pt", "Pt", "Pt", "Pt", "Pt", "Pt", "Pt", "Zn", "Zn", "Zn", "Zn", "Zn", "Zn", "Zn", "Zn", "Zn", "Zn", "Zn", "Zn", "Pt", "Pt", "Pt", "Pt", "Pt", "Pt", "Pt", "Pt", "Si", "Pt", "Pt", "Si", "Si", "Si", "Pt", "Si", "Si", "Si", "Pt", "Si", "Si", "Si", "Si", "Si", "Si", "Si", "Si", "Si", "Si", "Si", "Si", "Si", "Si", "Si", "Si", "Si", "Si", "Si", "Si", "Si", "Si", "Si", "Si", "Si", "Si", "Si", "Si", "Si", "Si", "Si", "Si", "Si", "Si", "Si", "Si", "Si", "Si", "Si", "Si", "Si", "Si", "Si", "Si", "Si", "Si", "Si", "Si", "Si", "Si", "Si", "Si", "Si", "Si", "Si", "Si", "Si", "Si", "Si", "Si", "Si", "Si", "Si", "Si", "Si", "Si", "Si", "Si", "Si", "Si", "Si", "Si", "Si", "Si", "Si", "Si", "Si", "Si", "Si", "Si", "Si", "Si", "Si", "Si", "Si", "Si", "Si", "Si", "Si", "Si", "Si", "Si", "Si", "Si", "Si", "Si", "Si", "Si", "Si", "Si", "Si", "Si", "Si", "Si", "Si", "Si", "Si", "Si", "Si", "Si", "Si", "Si", "Si", "Pt", "Si", "Si", "Si", "Si", "Si", "Pt", "Si", "Pt", "Si", "Si", "Si", "Pt", "Pt", "Pt", "Pt", "Pt", "Pt", "Pt", "Pt", "Pt", "Pt", "Zn", "Zn", "Zn", "Zn", "Zn", "Zn", "Zn", "Zn", "Zn", "Zn", "Zn", "Zn", "Pt", "Pt", "Pt", "Pt", "Pt", "Pt", "Pt", "Pt", "Pt", "Pt", "Pt", "Pt", "Zn", "Zn", "Zn", "Zn", "Zn", "Zn", "Zn", "Zn", "Zn", "Zn", "Zn", "Zn", "Pt", "Pt", "Pt", "Pt", "Pt", "Pt", "Pt", "Pt", "Pt", "Pt", "Pt", "Pt", "Zn", "Zn", "Zn", "Zn", "Zn", "Zn", "Zn", "Zn", "Zn", "Zn", "Zn", "Zn"], "cartesian_positions_angstrom": [[-7.966, 4.23, -16.764], [-5.004, 3.362, -16.764], [-6.016, -8.39, -16.645], [-7.901, -4.804, -16.647], [-3.147, -0.307, -16.618], [-6.05, 0.617, -16.64], [-10.859, -3.851, -16.619], [-6.991, -2.12, -16.614], [-4.053, -3.042, -16.514], [-8.865, 1.53, -16.537], [-9.905, -1.143, -16.489], [-5.032, -5.708, -16.506], [-9.899, -5.77, -15.201], [-1.192, 0.608, -15.146], [-4.182, 1.635, -15.137], [-5.148, -1.275, -15.019], [-8.913, -2.991, -15.015], [-6.955, -6.647, -14.964], [-6.87, 2.569, -14.982], [-7.9, -0.329, -14.95], [-6.025, -3.862, -14.895], [-2.045, -2.13, -14.92], [-4.161, -7.527, -14.821], [-3.112, -4.773, -14.786], [-3.194, -0.171, -13.696], [-10.851, -4.076, -13.465], [-8.047, -4.888, -13.261], [-8.507, 1.576, -13.21], [-5.192, -5.623, -13.072], [-6.017, 0.192, -13.048], [-7.282, -2.281, -12.946], [-9.921, -1.115, -13.008], [-9.452, -6.785, -13.036], [-3.55, -3.036, -12.807], [-4.127, 2.231, -12.63], [-1.303, 0.479, -12.54], [-9.276, -3.196, -11.915], [-5.645, -3.546, -11.9], [-5.401, -8.192, -11.732], [-4.339, -1.007, -11.827], [-8.008, -0.341, -11.804], [-7.156, -6.572, -11.76], [-7.7, 4.107, -11.72], [-6.283, 2.146, -11.647], [-3.824, -6.56, -11.345], [-1.791, -2.791, -11.344], [-5.685, -9.469, -9.747], [-7.672, 5.392, -9.731], [-9.566, -4.12, -9.723], [-3.836, 0.013, -9.693], [-7.657, -5.534, -9.656], [-5.783, -4.12, -9.603], [-5.794, 1.332, -9.506], [-7.759, 0.053, -9.504], [-3.805, -5.36, -9.388], [-1.931, -3.992, -9.36], [-9.616, -2.786, -7.745], [-5.77, -8.2, -7.74], [-7.662, 4.142, -7.712], [-3.858, -1.305, -7.721], [-5.765, -2.695, -7.728], [-7.671, -6.826, -7.699], [-5.774, 2.752, -7.657], [-7.726, -1.41, -7.684], [-3.837, -6.863, -7.625], [-1.915, -2.596, -7.549], [-5.764, -4.072, -5.793], [-5.782, 1.365, -5.762], [-1.923, -4.082, -5.737], [-5.772, -9.52, -5.783], [-9.6, -4.088, -5.777], [-3.861, 0.016, -5.772], [-7.678, -5.447, -5.783], [0.011, 0.019, -5.766], [-3.844, -5.445, -5.752], [-7.698, -0.008, -5.778], [-3.846, -1.36, -3.846], [-7.693, -6.8, -3.846], [-7.693, 4.08, -3.846], [-3.846, -6.8, -3.846], [-7.693, -1.36, -3.846], [-5.77, -8.159, -3.846], [-5.77, -2.72, -3.846], [-9.616, -2.72, -3.846], [-1.923, -2.72, -3.846], [-5.77, 2.72, -3.846], [-5.77, -9.519, -1.923], [-5.77, -4.08, -1.923], [-9.616, -4.08, -1.923], [-1.923, -4.08, -1.923], [-5.77, 1.36, -1.923], [-3.846, -5.44, -1.923], [-3.846, 0.0, -1.923], [-7.693, 0.0, -1.923], [0.0, 0.0, -1.923], [-7.693, -5.44, -1.923], [-3.846, -6.8, 0.0], [-3.846, -1.36, 0.0], [-7.693, -1.36, 0.0], [-7.693, 4.08, 0.0], [-7.693, -6.8, 0.0], [-1.923, -2.72, 0.0], [-5.77, -8.159, 0.0], [-5.77, 2.72, 0.0], [-9.616, -2.72, 0.0], [-5.77, -2.72, 0.0], [-1.923, -4.08, 1.923], [-5.77, -9.519, 1.923], [-5.77, 1.36, 1.923], [-9.616, -4.08, 1.923], [-5.77, -4.08, 1.923], [0.0, 0.0, 1.923], [-3.846, -5.44, 1.923], [-7.693, -5.44, 1.923], [-7.693, 0.0, 1.923], [-3.846, 0.0, 1.923], [-7.693, 4.08, 3.846], [-3.846, -6.8, 3.846], [-7.693, -6.8, 3.846], [-7.693, -1.36, 3.846], [-3.846, -1.36, 3.846], [-9.616, -2.72, 3.846], [-1.923, -2.72, 3.846], [-5.77, -2.72, 3.846], [-5.77, 2.72, 3.846], [-5.77, -8.159, 3.846], [-9.62, -4.092, 5.761], [-1.927, -4.046, 5.818], [-5.76, -4.091, 5.765], [-5.779, 1.363, 5.761], [-5.787, -9.532, 5.759], [-7.707, 0.019, 5.738], [-0.009, 0.002, 5.762], [-3.862, -0.004, 5.77], [-7.695, -5.439, 5.779], [-3.827, -5.428, 5.756], [-7.7, -1.42, 7.575], [-3.847, -6.857, 7.61], [-5.787, -8.126, 7.636], [-5.779, 2.756, 7.655], [-5.775, -2.744, 7.694], [-7.686, 4.129, 7.708], [-3.865, -1.355, 7.715], [-7.704, -6.781, 7.718], [-9.619, -2.772, 7.706], [-1.914, -2.662, 7.798], [-7.652, -0.033, 9.422], [-3.972, -5.543, 9.518], [-5.783, 1.377, 9.538], [-3.752, 0.121, 9.582], [-5.854, -4.143, 9.589], [-5.712, -9.382, 9.589], [-1.979, -4.334, 9.619], [-3.844, -10.833, 9.648], [-9.583, -4.053, 9.7], [-7.75, -5.569, 9.749], [-2.51, -2.08, 10.29], [-7.684, -1.372, 11.308], [-3.583, -6.596, 11.56], [-5.769, 2.511, 11.614], [-5.872, -3.041, 11.668], [-0.638, -1.113, 11.629], [-9.521, -2.716, 11.634], [-6.109, -8.44, 11.752], [-7.884, -6.824, 11.786], [-3.458, -0.464, 11.909], [-1.98, -3.933, 12.004], [-8.454, -4.617, 12.508], [-5.82, -0.782, 12.646], [-3.823, -2.619, 12.764], [-7.692, 2.397, 12.94], [-1.562, 0.446, 13.145], [-4.236, 1.52, 13.083], [-10.292, -5.939, 13.192], [-8.483, -0.335, 13.274], [-4.522, -7.781, 13.357], [-3.562, -5.205, 13.444], [-6.391, -4.322, 13.535], [-7.352, -2.26, 14.745], [-6.407, 0.501, 14.766], [-5.424, 3.158, 14.804], [-3.57, -0.566, 14.776], [-3.437, -9.612, 14.848], [-0.672, -1.393, 14.889], [-10.142, -1.545, 14.91], [-8.387, -5.107, 14.998], [-1.652, -4.004, 14.95], [-6.416, -8.609, 14.959], [-5.45, -6.068, 15.083], [-4.521, -3.24, 15.089], [-4.502, 1.31, 16.432], [-8.293, -0.5, 16.462], [-7.347, 2.225, 16.464], [-6.463, -4.134, 16.555], [-5.489, -1.353, 16.51], [-1.621, 0.382, 16.5], [-4.391, -7.84, 16.531], [-2.581, -2.262, 16.542], [-10.267, -5.967, 16.544], [-9.257, -3.245, 16.588], [-3.452, -5.059, 16.58], [-7.41, -6.88, 16.61], [-3.507, -9.612, 18.205], [-8.35, -5.054, 18.238], [-5.424, -5.976, 18.155], [-0.624, -1.413, 18.166], [-5.464, 3.082, 18.191], [-6.399, -8.702, 18.168], [-1.557, -4.122, 18.149], [-6.411, 0.435, 18.174], [-3.564, -0.46, 18.17], [-2.523, -6.865, 18.198], [-7.368, -2.281, 18.187], [-4.505, -3.196, 18.147], [-10.263, -5.969, 19.863], [-7.356, -6.887, 19.813], [-4.488, -7.782, 19.823], [-7.378, 2.224, 19.827], [-4.491, 1.308, 19.859], [-1.608, 0.384, 19.817], [-8.326, -0.479, 19.833], [-5.444, -1.385, 19.831], [-2.548, -2.307, 19.784], [-9.294, -3.225, 19.851], [-6.38, -4.131, 19.781], [-3.515, -5.021, 19.784], [-3.562, -9.62, 21.484], [-8.307, -5.078, 21.44], [-5.425, -5.978, 21.438], [-0.636, -1.415, 21.524], [-5.48, 3.102, 21.516], [-6.394, -8.704, 21.501], [-1.595, -4.076, 21.485], [-6.432, 0.438, 21.51], [-3.467, -0.517, 21.498], [-2.589, -6.816, 21.452], [-7.36, -2.277, 21.449], [-4.43, -3.189, 21.433]]}}, {"contact_face": "(100)", "contact_strains_percent": [-0.0, -6.1], "area_angstrom2": 83.7, "formula": "Pt46Si103Zn36", "electron_barrier_eV": 0.56, "hole_barrier_eV": 0.56, "interface_energy_J_per_m2": 0.15, "k_mesh": [4, 2, 1], "largest_force_eV_per_angstrom": 0.073, "relaxation_settled": true, "thickest_mixed_layer_angstrom": 1.5, "contact_atoms": 82, "contact_atoms_over_3.6_angstrom_from_the_semiconductors": 49, "structure_from_the_learned_potential": {"lattice_angstrom": [[3.846, 5.44, 0.0], [-11.539, 5.44, 0.0], [6.057, 0.672, 38.666]], "species": ["Pt", "Pt", "Pt", "Pt", "Pt", "Pt", "Pt", "Pt", "Pt", "Zn", "Zn", "Zn", "Zn", "Zn", "Zn", "Zn", "Zn", "Zn", "Pt", "Pt", "Pt", "Pt", "Pt", "Pt", "Pt", "Pt", "Si", "Si", "Pt", "Si", "Si", "Si", "Si", "Si", "Si", "Si", "Si", "Si", "Si", "Si", "Si", "Si", "Si", "Si", "Si", "Si", "Si", "Si", "Si", "Si", "Si", "Si", "Si", "Si", "Si", "Si", "Si", "Si", "Si", "Si", "Si", "Si", "Si", "Si", "Si", "Si", "Si", "Si", "Si", "Si", "Si", "Si", "Si", "Si", "Si", "Si", "Si", "Si", "Si", "Si", "Si", "Si", "Si", "Si", "Si", "Si", "Si", "Si", "Si", "Si", "Si", "Si", "Si", "Si", "Si", "Si", "Si", "Si", "Si", "Si", "Si", "Si", "Si", "Si", "Si", "Si", "Si", "Si", "Si", "Si", "Si", "Si", "Si", "Si", "Si", "Si", "Si", "Si", "Si", "Si", "Si", "Si", "Pt", "Si", "Si", "Si", "Pt", "Si", "Si", "Si", "Si", "Si", "Pt", "Pt", "Pt", "Pt", "Pt", "Pt", "Pt", "Pt", "Zn", "Zn", "Zn", "Zn", "Zn", "Zn", "Zn", "Zn", "Zn", "Pt", "Pt", "Pt", "Pt", "Pt", "Pt", "Pt", "Pt", "Pt", "Zn", "Zn", "Zn", "Zn", "Zn", "Zn", "Zn", "Zn", "Zn", "Pt", "Pt", "Pt", "Pt", "Pt", "Pt", "Pt", "Pt", "Pt", "Zn", "Zn", "Zn", "Zn", "Zn", "Zn", "Zn", "Zn", "Zn"], "cartesian_positions_angstrom": [[-10.393, 5.466, -16.228], [-3.979, 4.734, -16.266], [-6.503, 3.514, -16.263], [-5.227, 7.75, -16.234], [-1.453, 5.957, -16.24], [2.419, 4.247, -16.21], [-7.792, 6.64, -16.212], [-2.7, 1.768, -16.198], [-0.17, 2.996, -16.158], [-8.43, 4.527, -14.894], [0.447, 5.071, -14.774], [-9.727, 7.572, -14.757], [-7.214, 8.788, -14.753], [-4.574, 2.686, -14.725], [-0.726, 0.862, -14.67], [-3.372, 6.765, -14.694], [-5.786, 5.619, -14.652], [-2.163, 3.928, -14.585], [-5.244, 7.957, -13.362], [-6.54, 3.51, -13.305], [-2.672, 1.629, -13.22], [-7.73, 6.578, -13.172], [-1.434, 6.067, -13.16], [-10.272, 5.42, -13.128], [2.327, 4.26, -13.021], [-0.164, 2.966, -12.96], [-8.226, 4.485, -11.956], [-9.649, 7.507, -11.938], [-3.578, 4.155, -11.896], [0.328, 5.095, -11.9], [-5.244, 2.508, -11.671], [-6.51, 7.718, -11.446], [-7.567, 9.773, -11.359], [-1.856, 2.749, -11.347], [-3.777, 5.363, -9.877], [-7.829, 5.27, -9.681], [-1.904, 6.846, -9.645], [-9.582, 6.859, -9.63], [-5.825, 6.553, -9.588], [0.067, 5.548, -9.599], [0.025, 0.113, -9.418], [-1.872, 1.466, -9.413], [-3.84, 4.156, -7.784], [-5.805, 8.03, -7.71], [0.044, 4.128, -7.707], [-5.751, 2.75, -7.716], [1.952, 2.762, -7.703], [-7.756, 3.979, -7.722], [-7.648, 9.503, -7.629], [-1.91, 2.837, -7.575], [-5.789, 6.757, -5.749], [-1.917, 6.819, -5.788], [-9.603, 6.807, -5.785], [-1.904, 1.376, -5.744], [-7.716, 5.398, -5.802], [-3.844, 5.446, -5.794], [-11.521, 5.45, -5.742], [0.017, 5.47, -5.767], [-7.693, 4.08, -3.846], [-3.846, 4.08, -3.846], [-7.693, 9.519, -3.846], [0.0, 4.08, -3.846], [-5.77, 8.159, -3.846], [-5.77, 2.72, -3.846], [-9.616, 8.159, -3.846], [-1.923, 2.72, -3.846], [-5.77, 6.8, -1.923], [-1.923, 6.8, -1.923], [-9.616, 6.8, -1.923], [-1.923, 1.36, -1.923], [-7.693, 5.44, -1.923], [-3.846, 5.44, -1.923], [-11.539, 5.44, -1.923], [0.0, 5.44, -1.923], [-7.693, 4.08, 0.0], [-3.846, 4.08, 0.0], [-7.693, 9.519, 0.0], [0.0, 4.08, 0.0], [-5.77, 8.159, 0.0], [-5.77, 2.72, 0.0], [-9.616, 8.159, 0.0], [-1.923, 2.72, 0.0], [-5.77, 6.8, 1.923], [-1.923, 6.8, 1.923], [-9.616, 6.8, 1.923], [-1.923, 1.36, 1.923], [-7.693, 5.44, 1.923], [-3.846, 5.44, 1.923], [-11.539, 5.44, 1.923], [0.0, 5.44, 1.923], [-7.693, 4.08, 3.846], [-3.846, 4.08, 3.846], [-7.693, 9.519, 3.846], [0.0, 4.08, 3.846], [-5.77, 8.159, 3.846], [-5.77, 2.72, 3.846], [-9.616, 8.159, 3.846], [-1.923, 2.72, 3.846], [-5.802, 6.793, 5.811], [-1.934, 6.79, 5.767], [-9.628, 6.805, 5.763], [-1.88, 1.364, 5.76], [-7.721, 5.425, 5.761], [-3.87, 5.441, 5.765], [-11.523, 5.407, 5.81], [0.02, 5.484, 5.738], [-7.733, 3.992, 7.626], [-3.847, 4.027, 7.641], [1.879, 2.773, 7.651], [-1.858, 2.782, 7.637], [-1.942, 8.135, 7.698], [0.017, 4.207, 7.691], [-7.705, 9.497, 7.791], [-5.795, 8.069, 7.832], [-9.654, 6.75, 9.455], [-7.763, 5.401, 9.454], [0.046, 5.665, 9.584], [-3.726, 5.205, 9.649], [-1.866, 1.647, 9.678], [-0.059, 0.028, 9.707], [-2.017, 6.884, 9.721], [-5.741, 6.572, 9.748], [-2.082, 3.761, 11.075], [-7.869, 4.119, 11.366], [-9.799, 7.826, 11.488], [0.558, 4.39, 11.47], [-2.365, 8.025, 11.769], [-4.348, 4.045, 11.922], [-7.498, 10.142, 11.986], [-6.11, 6.99, 12.067], [-1.395, 2.058, 12.492], [-2.044, 5.781, 12.543], [0.044, 7.225, 12.698], [-8.089, 8.024, 13.048], [-5.543, 9.147, 13.096], [2.036, 5.286, 13.286], [0.716, 1.26, 13.304], [-4.28, 5.98, 13.375], [-6.875, 4.986, 13.345], [-0.576, 4.154, 13.578], [-4.875, 3.798, 14.777], [-3.6, 8.174, 14.774], [-8.812, 5.806, 14.822], [-6.254, 7.031, 14.9], [-7.535, 9.946, 14.922], [1.464, 3.26, 14.953], [0.094, 6.402, 15.078], [-2.438, 5.168, 15.08], [-1.225, 2.088, 15.107], [-6.842, 4.833, 16.311], [-5.575, 9.076, 16.324], [-4.329, 6.155, 16.407], [-10.721, 6.575, 16.399], [2.072, 5.373, 16.436], [-8.163, 7.835, 16.415], [-0.51, 4.221, 16.474], [-1.797, 7.408, 16.492], [-3.103, 3.084, 16.533], [1.424, 3.261, 17.924], [0.131, 6.364, 17.96], [-6.242, 6.967, 17.912], [-7.509, 9.922, 17.901], [-1.143, 2.077, 17.944], [-2.412, 5.233, 17.97], [-3.707, 8.247, 17.95], [-8.768, 5.704, 17.879], [-4.982, 4.057, 17.977], [2.085, 5.385, 19.389], [-3.059, 3.059, 19.464], [-5.612, 9.094, 19.441], [0.81, 1.146, 19.388], [-0.486, 4.217, 19.417], [-1.776, 7.34, 19.489], [-6.896, 4.895, 19.465], [-8.168, 7.833, 19.411], [-4.333, 6.139, 19.466], [1.442, 3.269, 20.901], [0.156, 6.333, 20.913], [-6.265, 7.016, 20.951], [-7.546, 9.949, 20.927], [-1.127, 2.081, 20.885], [-2.392, 5.167, 20.938], [-3.691, 8.247, 20.979], [-8.839, 5.767, 20.948], [-4.947, 4.003, 20.972]]}, "structure_relaxed_in_r2scan": {"lattice_angstrom": [[3.846, 5.44, 0.0], [-11.539, 5.44, 0.0], [6.053, 0.674, 38.65]], "species": ["Pt", "Pt", "Pt", "Pt", "Pt", "Pt", "Pt", "Pt", "Pt", "Zn", "Zn", "Zn", "Zn", "Zn", "Zn", "Zn", "Zn", "Zn", "Pt", "Pt", "Pt", "Pt", "Pt", "Pt", "Pt", "Pt", "Si", "Si", "Pt", "Si", "Si", "Si", "Si", "Si", "Si", "Si", "Si", "Si", "Si", "Si", "Si", "Si", "Si", "Si", "Si", "Si", "Si", "Si", "Si", "Si", "Si", "Si", "Si", "Si", "Si", "Si", "Si", "Si", "Si", "Si", "Si", "Si", "Si", "Si", "Si", "Si", "Si", "Si", "Si", "Si", "Si", "Si", "Si", "Si", "Si", "Si", "Si", "Si", "Si", "Si", "Si", "Si", "Si", "Si", "Si", "Si", "Si", "Si", "Si", "Si", "Si", "Si", "Si", "Si", "Si", "Si", "Si", "Si", "Si", "Si", "Si", "Si", "Si", "Si", "Si", "Si", "Si", "Si", "Si", "Si", "Si", "Si", "Si", "Si", "Si", "Si", "Si", "Si", "Si", "Si", "Si", "Si", "Pt", "Si", "Si", "Si", "Pt", "Si", "Si", "Si", "Si", "Si", "Pt", "Pt", "Pt", "Pt", "Pt", "Pt", "Pt", "Pt", "Zn", "Zn", "Zn", "Zn", "Zn", "Zn", "Zn", "Zn", "Zn", "Pt", "Pt", "Pt", "Pt", "Pt", "Pt", "Pt", "Pt", "Pt", "Zn", "Zn", "Zn", "Zn", "Zn", "Zn", "Zn", "Zn", "Zn", "Pt", "Pt", "Pt", "Pt", "Pt", "Pt", "Pt", "Pt", "Pt", "Zn", "Zn", "Zn", "Zn", "Zn", "Zn", "Zn", "Zn", "Zn"], "cartesian_positions_angstrom": [[-10.387, 5.434, -16.217], [-3.981, 4.75, -16.272], [-6.498, 3.501, -16.268], [-5.229, 7.757, -16.226], [-1.457, 5.991, -16.226], [2.413, 4.242, -16.2], [-7.782, 6.621, -16.203], [-2.706, 1.784, -16.2], [-0.177, 3.014, -16.127], [-8.42, 4.516, -14.89], [0.444, 5.085, -14.764], [-9.724, 7.556, -14.752], [-7.23, 8.782, -14.723], [-4.543, 2.736, -14.713], [-0.722, 0.845, -14.664], [-3.39, 6.765, -14.676], [-5.774, 5.625, -14.623], [-2.182, 3.97, -14.538], [-5.258, 7.971, -13.34], [-6.531, 3.512, -13.32], [-2.66, 1.63, -13.237], [-7.741, 6.578, -13.174], [-1.439, 6.151, -13.18], [-10.252, 5.399, -13.116], [2.308, 4.262, -13.014], [-0.164, 2.948, -12.984], [-8.199, 4.482, -11.973], [-9.666, 7.518, -11.954], [-3.556, 4.122, -11.882], [0.275, 5.081, -11.938], [-5.263, 2.542, -11.643], [-6.525, 7.706, -11.434], [-7.579, 9.76, -11.355], [-1.835, 2.709, -11.353], [-3.766, 5.346, -9.876], [-7.828, 5.262, -9.694], [-1.912, 6.848, -9.636], [-9.588, 6.85, -9.643], [-5.808, 6.538, -9.585], [0.048, 5.533, -9.614], [0.018, 0.105, -9.413], [-1.885, 1.44, -9.405], [-3.844, 4.15, -7.782], [-5.8, 8.025, -7.709], [0.038, 4.123, -7.71], [-5.75, 2.745, -7.705], [1.945, 2.753, -7.711], [-7.752, 3.978, -7.725], [-7.651, 9.492, -7.626], [-1.917, 2.829, -7.576], [-5.792, 6.757, -5.75], [-1.919, 6.819, -5.782], [-9.604, 6.808, -5.788], [-1.905, 1.372, -5.744], [-7.72, 5.394, -5.806], [-3.845, 5.445, -5.798], [-11.52, 5.444, -5.744], [0.014, 5.464, -5.773], [-7.693, 4.08, -3.846], [-3.846, 4.08, -3.846], [-7.693, 9.519, -3.846], [0.0, 4.08, -3.846], [-5.77, 8.159, -3.846], [-5.77, 2.72, -3.846], [-9.616, 8.159, -3.846], [-1.923, 2.72, -3.846], [-5.77, 6.8, -1.923], [-1.923, 6.8, -1.923], [-9.616, 6.8, -1.923], [-1.923, 1.36, -1.923], [-7.693, 5.44, -1.923], [-3.846, 5.44, -1.923], [-11.539, 5.44, -1.923], [0.0, 5.44, -1.923], [-7.693, 4.08, 0.0], [-3.846, 4.08, 0.0], [-7.693, 9.519, 0.0], [0.0, 4.08, 0.0], [-5.77, 8.159, 0.0], [-5.77, 2.72, 0.0], [-9.616, 8.159, 0.0], [-1.923, 2.72, 0.0], [-5.77, 6.8, 1.923], [-1.923, 6.8, 1.923], [-9.616, 6.8, 1.923], [-1.923, 1.36, 1.923], [-7.693, 5.44, 1.923], [-3.846, 5.44, 1.923], [-11.539, 5.44, 1.923], [0.0, 5.44, 1.923], [-7.693, 4.08, 3.846], [-3.846, 4.08, 3.846], [-7.693, 9.519, 3.846], [0.0, 4.08, 3.846], [-5.77, 8.159, 3.846], [-5.77, 2.72, 3.846], [-9.616, 8.159, 3.846], [-1.923, 2.72, 3.846], [-5.796, 6.797, 5.815], [-1.932, 6.789, 5.759], [-9.627, 6.808, 5.762], [-1.873, 1.366, 5.761], [-7.719, 5.431, 5.756], [-3.866, 5.439, 5.768], [-11.518, 5.402, 5.813], [0.025, 5.484, 5.738], [-7.722, 4.0, 7.615], [-3.844, 4.026, 7.642], [1.889, 2.779, 7.645], [-1.842, 2.796, 7.624], [-1.94, 8.131, 7.682], [0.03, 4.219, 7.691], [-7.694, 9.497, 7.796], [-5.779, 8.069, 7.832], [-9.64, 6.76, 9.452], [-7.754, 5.404, 9.454], [0.069, 5.695, 9.579], [-3.718, 5.213, 9.65], [-1.857, 1.658, 9.658], [-0.055, 0.044, 9.706], [-2.009, 6.865, 9.671], [-5.732, 6.582, 9.769], [-2.048, 3.739, 11.135], [-7.863, 4.112, 11.36], [-9.827, 7.842, 11.486], [0.534, 4.4, 11.467], [-2.325, 8.032, 11.709], [-4.321, 4.011, 11.935], [-7.489, 10.155, 11.992], [-6.09, 7.014, 12.104], [-1.363, 2.052, 12.535], [-2.049, 5.825, 12.594], [0.063, 7.198, 12.693], [-8.091, 8.041, 13.044], [-5.554, 9.168, 13.084], [2.02, 5.267, 13.246], [0.73, 1.26, 13.33], [-4.289, 5.907, 13.378], [-6.893, 4.971, 13.346], [-0.63, 4.163, 13.592], [-4.895, 3.768, 14.789], [-3.605, 8.157, 14.757], [-8.801, 5.786, 14.829], [-6.252, 7.01, 14.879], [-7.541, 9.934, 14.918], [1.47, 3.277, 14.941], [0.096, 6.411, 15.074], [-2.472, 5.179, 15.102], [-1.22, 2.117, 15.119], [-6.847, 4.823, 16.335], [-5.576, 9.041, 16.323], [-4.352, 6.161, 16.446], [-10.714, 6.572, 16.388], [2.075, 5.403, 16.434], [-8.157, 7.818, 16.406], [-0.513, 4.259, 16.478], [-1.807, 7.401, 16.507], [-3.107, 3.089, 16.547], [1.427, 3.265, 17.897], [0.123, 6.378, 17.97], [-6.258, 6.967, 17.932], [-7.506, 9.917, 17.891], [-1.138, 2.095, 17.937], [-2.423, 5.234, 17.983], [-3.706, 8.25, 17.964], [-8.776, 5.695, 17.874], [-4.988, 4.047, 17.998], [2.088, 5.387, 19.368], [-3.06, 3.052, 19.47], [-5.619, 9.097, 19.448], [0.811, 1.154, 19.373], [-0.482, 4.214, 19.401], [-1.787, 7.342, 19.503], [-6.91, 4.903, 19.479], [-8.172, 7.84, 19.409], [-4.343, 6.147, 19.475], [1.445, 3.285, 20.879], [0.156, 6.327, 20.902], [-6.268, 7.026, 20.963], [-7.547, 9.971, 20.926], [-1.129, 2.08, 20.871], [-2.387, 5.16, 20.925], [-3.706, 8.242, 20.991], [-8.852, 5.781, 20.951], [-4.955, 3.999, 20.968]]}}, {"contact_face": "(001)", "contact_strains_percent": [1.1, -4.7], "area_angstrom2": 62.8, "formula": "Pt40Si74Zn32", "electron_barrier_eV": 0.71, "hole_barrier_eV": 0.41, "interface_energy_J_per_m2": 0.07, "k_mesh": [6, 2, 1], "largest_force_eV_per_angstrom": 0.028, "relaxation_settled": true, "thickest_mixed_layer_angstrom": 0.0, "contact_atoms": 72, "contact_atoms_over_3.6_angstrom_from_the_semiconductors": 48, "structure_from_the_learned_potential": {"lattice_angstrom": [[0.0, 5.44, 0.0], [-11.539, 0.0, 0.0], [-0.012, -0.022, 40.298]], "species": ["Zn", "Zn", "Zn", "Zn", "Zn", "Zn", "Zn", "Zn", "Pt", "Pt", "Pt", "Pt", "Pt", "Pt", "Pt", "Pt", "Si", "Si", "Si", "Si", "Si", "Si", "Si", "Si", "Si", "Si", "Si", "Si", "Si", "Si", "Si", "Si", "Si", "Si", "Si", "Si", "Si", "Si", "Si", "Si", "Si", "Si", "Si", "Si", "Si", "Si", "Si", "Si", "Si", "Si", "Si", "Si", "Si", "Si", "Si", "Si", "Si", "Si", "Si", "Si", "Si", "Si", "Si", "Si", "Si", "Si", "Si", "Si", "Si", "Si", "Si", "Si", "Si", "Si", "Si", "Si", "Si", "Si", "Si", "Si", "Si", "Si", "Si", "Si", "Si", "Si", "Si", "Si", "Si", "Si", "Pt", "Pt", "Pt", "Pt", "Pt", "Pt", "Pt", "Pt", "Zn", "Zn", "Zn", "Zn", "Zn", "Zn", "Zn", "Zn", "Pt", "Pt", "Pt", "Pt", "Pt", "Pt", "Pt", "Pt", "Zn", "Zn", "Zn", "Zn", "Zn", "Zn", "Zn", "Zn", "Pt", "Pt", "Pt", "Pt", "Pt", "Pt", "Pt", "Pt", "Zn", "Zn", "Zn", "Zn", "Zn", "Zn", "Zn", "Zn", "Pt", "Pt", "Pt", "Pt", "Pt", "Pt", "Pt", "Pt"], "cartesian_positions_angstrom": [[-5.758, 1.623, -14.969], [-2.812, 4.326, -14.88], [-8.705, 4.325, -14.88], [-5.758, 4.336, -14.899], [-11.529, 4.289, -14.79], [-2.765, 1.62, -14.763], [-8.753, 1.62, -14.761], [-11.529, 1.558, -14.661], [-7.21, 0.276, -13.154], [-4.304, 0.277, -13.153], [-4.296, 2.998, -13.13], [-7.22, 2.998, -13.134], [-1.422, 5.475, -12.949], [-10.094, 5.476, -12.95], [-9.828, 2.618, -11.842], [-1.691, 2.619, -11.838], [-5.758, 1.681, -11.848], [-8.356, 4.387, -11.555], [-3.16, 4.388, -11.553], [-11.527, 4.172, -11.424], [-9.666, 1.507, -9.754], [-1.854, 1.506, -9.751], [-5.76, 1.209, -9.588], [-3.715, 5.461, -9.544], [-7.807, 5.463, -9.546], [-11.53, 0.073, -9.523], [-5.764, 2.734, -7.754], [-1.882, 2.729, -7.716], [-9.644, 2.729, -7.717], [-7.725, 4.063, -7.676], [-3.8, 4.062, -7.676], [-11.532, 4.116, -7.642], [-1.918, 1.366, -5.785], [-9.614, 1.366, -5.786], [-5.766, 1.375, -5.797], [0.003, 0.016, -5.738], [-7.688, 0.002, -5.769], [-3.846, 0.002, -5.769], [0.0, 4.08, -3.846], [-7.693, 4.08, -3.846], [-3.846, 4.08, -3.846], [-9.616, 2.72, -3.846], [-5.77, 2.72, -3.846], [-1.923, 2.72, -3.846], [-9.616, 1.36, -1.923], [-5.77, 1.36, -1.923], [-1.923, 1.36, -1.923], [-7.693, 0.0, -1.923], [-3.846, 0.0, -1.923], [0.0, 0.0, -1.923], [-7.693, 4.08, 0.0], [-3.846, 4.08, 0.0], [0.0, 4.08, 0.0], [-5.77, 2.72, 0.0], [-1.923, 2.72, 0.0], [-9.616, 2.72, 0.0], [-5.77, 1.36, 1.923], [-1.923, 1.36, 1.923], [-9.616, 1.36, 1.923], [-3.846, 0.0, 1.923], [0.0, 0.0, 1.923], [-7.693, 0.0, 1.923], [-3.846, 4.08, 3.846], [0.0, 4.08, 3.846], [-7.693, 4.08, 3.846], [-1.923, 2.72, 3.846], [-9.616, 2.72, 3.846], [-5.77, 2.72, 3.846], [-1.924, 1.362, 5.785], [-9.622, 1.362, 5.785], [-5.773, 1.371, 5.796], [-0.004, 0.012, 5.739], [-7.696, -0.001, 5.77], [-3.852, -0.001, 5.77], [-11.544, 4.106, 7.639], [-7.737, 4.054, 7.674], [-3.813, 4.054, 7.674], [-1.895, 2.721, 7.717], [-9.656, 2.72, 7.718], [-5.776, 2.727, 7.754], [-11.547, 0.054, 9.525], [-7.822, 5.446, 9.545], [-3.734, 5.448, 9.545], [-5.778, 1.195, 9.584], [-1.869, 1.49, 9.749], [-9.683, 1.49, 9.752], [-11.549, 4.15, 11.426], [-3.181, 4.373, 11.555], [-8.372, 4.373, 11.558], [-5.775, 1.662, 11.845], [-1.715, 2.599, 11.838], [-9.842, 2.602, 11.842], [-10.115, 5.458, 12.944], [-1.443, 5.457, 12.945], [-7.237, 2.982, 13.128], [-4.318, 2.982, 13.131], [-4.325, 0.261, 13.155], [-7.229, 0.26, 13.156], [-11.548, 1.538, 14.662], [-8.777, 1.605, 14.757], [-2.782, 1.603, 14.762], [-11.548, 4.269, 14.789], [-5.778, 4.317, 14.902], [-8.727, 4.306, 14.878], [-2.829, 4.306, 14.88], [-5.777, 1.606, 14.972], [-1.428, 0.224, 16.588], [-10.123, 0.224, 16.588], [-7.246, 0.23, 16.616], [-4.306, 0.23, 16.617], [-1.404, 2.923, 16.515], [-10.148, 2.923, 16.514], [-7.268, 2.945, 16.59], [-4.285, 2.945, 16.591], [-2.871, 1.588, 18.376], [-11.545, 1.58, 18.378], [-8.68, 1.588, 18.376], [-5.776, 1.594, 18.371], [-2.866, 4.298, 18.371], [-11.545, 4.296, 18.365], [-8.685, 4.298, 18.371], [-5.776, 4.3, 18.359], [-1.444, 0.216, 20.148], [-10.102, 0.216, 20.148], [-7.215, 0.221, 20.147], [-4.333, 0.221, 20.147], [-1.44, 2.939, 20.147], [-10.106, 2.939, 20.147], [-7.218, 2.944, 20.146], [-4.329, 2.944, 20.146], [-2.869, 1.587, 21.921], [-11.542, 1.58, 21.92], [-8.676, 1.587, 21.922], [-5.773, 1.594, 21.925], [-2.864, 4.295, 21.926], [-11.542, 4.293, 21.933], [-8.682, 4.295, 21.927], [-5.773, 4.297, 21.937], [-1.424, 0.221, 23.705], [-10.117, 0.221, 23.706], [-7.239, 0.228, 23.677], [-4.302, 0.227, 23.676], [-1.399, 2.92, 23.78], [-10.143, 2.92, 23.781], [-7.26, 2.942, 23.705], [-4.281, 2.942, 23.704]]}, "structure_relaxed_in_r2scan": {"lattice_angstrom": [[0.0, 5.44, 0.0], [-11.539, 0.0, 0.0], [-0.015, -0.014, 40.278]], "species": ["Zn", "Zn", "Zn", "Zn", "Zn", "Zn", "Zn", "Zn", "Pt", "Pt", "Pt", "Pt", "Pt", "Pt", "Pt", "Pt", "Si", "Si", "Si", "Si", "Si", "Si", "Si", "Si", "Si", "Si", "Si", "Si", "Si", "Si", "Si", "Si", "Si", "Si", "Si", "Si", "Si", "Si", "Si", "Si", "Si", "Si", "Si", "Si", "Si", "Si", "Si", "Si", "Si", "Si", "Si", "Si", "Si", "Si", "Si", "Si", "Si", "Si", "Si", "Si", "Si", "Si", "Si", "Si", "Si", "Si", "Si", "Si", "Si", "Si", "Si", "Si", "Si", "Si", "Si", "Si", "Si", "Si", "Si", "Si", "Si", "Si", "Si", "Si", "Si", "Si", "Si", "Si", "Si", "Si", "Pt", "Pt", "Pt", "Pt", "Pt", "Pt", "Pt", "Pt", "Zn", "Zn", "Zn", "Zn", "Zn", "Zn", "Zn", "Zn", "Pt", "Pt", "Pt", "Pt", "Pt", "Pt", "Pt", "Pt", "Zn", "Zn", "Zn", "Zn", "Zn", "Zn", "Zn", "Zn", "Pt", "Pt", "Pt", "Pt", "Pt", "Pt", "Pt", "Pt", "Zn", "Zn", "Zn", "Zn", "Zn", "Zn", "Zn", "Zn", "Pt", "Pt", "Pt", "Pt", "Pt", "Pt", "Pt", "Pt"], "cartesian_positions_angstrom": [[-5.759, 1.614, -14.971], [-2.799, 4.314, -14.87], [-8.719, 4.314, -14.87], [-5.759, 4.317, -14.879], [-11.529, 4.285, -14.774], [-2.74, 1.615, -14.736], [-8.779, 1.615, -14.735], [-11.528, 1.567, -14.618], [-7.205, 0.26, -13.17], [-4.314, 0.26, -13.17], [-4.289, 2.983, -13.118], [-7.23, 2.983, -13.119], [-1.43, 5.472, -12.938], [-10.089, 5.472, -12.937], [-9.861, 2.628, -11.855], [-1.66, 2.628, -11.854], [-5.76, 1.669, -11.853], [-8.349, 4.375, -11.56], [-3.171, 4.375, -11.559], [-11.53, 4.201, -11.411], [-9.666, 1.504, -9.759], [-1.857, 1.504, -9.758], [-5.762, 1.2, -9.582], [-3.712, 5.455, -9.547], [-7.811, 5.456, -9.548], [-11.531, 0.084, -9.504], [-5.764, 2.731, -7.756], [-1.885, 2.726, -7.729], [-9.642, 2.726, -7.73], [-7.724, 4.062, -7.672], [-3.804, 4.062, -7.672], [-11.533, 4.118, -7.636], [-1.921, 1.366, -5.79], [-9.612, 1.366, -5.79], [-5.767, 1.375, -5.798], [0.003, 0.018, -5.733], [-7.685, 0.003, -5.768], [-3.848, 0.003, -5.768], [0.0, 4.08, -3.846], [-7.693, 4.08, -3.846], [-3.846, 4.08, -3.846], [-9.616, 2.72, -3.846], [-5.77, 2.72, -3.846], [-1.923, 2.72, -3.846], [-9.616, 1.36, -1.923], [-5.77, 1.36, -1.923], [-1.923, 1.36, -1.923], [-7.693, 0.0, -1.923], [-3.846, 0.0, -1.923], [0.0, 0.0, -1.923], [-7.693, 4.08, 0.0], [-3.846, 4.08, 0.0], [0.0, 4.08, 0.0], [-5.77, 2.72, 0.0], [-1.923, 2.72, 0.0], [-9.616, 2.72, 0.0], [-5.77, 1.36, 1.923], [-1.923, 1.36, 1.923], [-9.616, 1.36, 1.923], [-3.846, 0.0, 1.923], [0.0, 0.0, 1.923], [-7.693, 0.0, 1.923], [-3.846, 4.08, 3.846], [0.0, 4.08, 3.846], [-7.693, 4.08, 3.846], [-1.923, 2.72, 3.846], [-9.616, 2.72, 3.846], [-5.77, 2.72, 3.846], [-1.926, 1.363, 5.79], [-9.619, 1.363, 5.789], [-5.773, 1.372, 5.798], [-0.003, 0.015, 5.734], [-7.692, -0.0, 5.769], [-3.854, -0.0, 5.769], [-11.544, 4.113, 7.637], [-7.735, 4.058, 7.674], [-3.814, 4.058, 7.674], [-1.896, 2.722, 7.73], [-9.653, 2.721, 7.729], [-5.774, 2.727, 7.756], [-11.545, 0.076, 9.507], [-7.824, 5.448, 9.551], [-3.727, 5.448, 9.551], [-5.775, 1.195, 9.583], [-1.871, 1.496, 9.758], [-9.68, 1.497, 9.758], [-11.546, 4.19, 11.413], [-3.187, 4.364, 11.562], [-8.365, 4.364, 11.562], [-5.776, 1.656, 11.857], [-1.675, 2.616, 11.855], [-9.877, 2.616, 11.855], [-10.106, 5.46, 12.942], [-1.446, 5.46, 12.942], [-7.247, 2.971, 13.121], [-4.304, 2.971, 13.122], [-4.33, 0.247, 13.174], [-7.222, 0.248, 13.175], [-11.546, 1.553, 14.625], [-8.796, 1.602, 14.74], [-2.757, 1.602, 14.741], [-11.546, 4.272, 14.78], [-5.776, 4.303, 14.884], [-8.736, 4.301, 14.875], [-2.816, 4.301, 14.875], [-5.776, 1.6, 14.976], [-1.423, 0.227, 16.582], [-10.128, 0.227, 16.582], [-7.254, 0.224, 16.606], [-4.298, 0.224, 16.606], [-1.406, 2.927, 16.524], [-10.145, 2.927, 16.524], [-7.26, 2.946, 16.588], [-4.292, 2.946, 16.588], [-2.872, 1.586, 18.364], [-11.545, 1.578, 18.373], [-8.679, 1.586, 18.364], [-5.775, 1.586, 18.361], [-2.859, 4.296, 18.367], [-11.545, 4.297, 18.373], [-8.692, 4.296, 18.367], [-5.775, 4.305, 18.352], [-1.452, 0.219, 20.142], [-10.097, 0.219, 20.143], [-7.219, 0.226, 20.142], [-4.33, 0.225, 20.142], [-1.448, 2.933, 20.142], [-10.101, 2.933, 20.142], [-7.213, 2.948, 20.143], [-4.337, 2.947, 20.143], [-2.87, 1.586, 21.921], [-11.544, 1.578, 21.912], [-8.678, 1.586, 21.921], [-5.774, 1.585, 21.924], [-2.857, 4.295, 21.918], [-11.544, 4.297, 21.912], [-8.691, 4.295, 21.918], [-5.774, 4.304, 21.933], [-1.421, 0.226, 23.703], [-10.127, 0.226, 23.702], [-7.252, 0.223, 23.679], [-4.296, 0.223, 23.678], [-1.404, 2.926, 23.76], [-10.144, 2.926, 23.76], [-7.258, 2.945, 23.696], [-4.29, 2.945, 23.696]]}}, {"contact_face": "(100)", "contact_strains_percent": [5.6, -0.1], "area_angstrom2": 83.7, "formula": "Pt44Si112Zn32", "electron_barrier_eV": 0.57, "hole_barrier_eV": 0.54, "interface_energy_J_per_m2": 0.16, "k_mesh": [4, 4, 1], "largest_force_eV_per_angstrom": 0.119, "relaxation_settled": true, "thickest_mixed_layer_angstrom": 1.4, "contact_atoms": 76, "contact_atoms_over_3.6_angstrom_from_the_semiconductors": 40, "structure_from_the_learned_potential": {"lattice_angstrom": [[-7.693, 0.0, 0.0], [-3.846, -10.879, 0.0], [0.17, -2.632, 39.789]], "species": ["Pt", "Pt", "Pt", "Pt", "Pt", "Pt", "Pt", "Pt", "Zn", "Zn", "Zn", "Zn", "Zn", "Zn", "Zn", "Zn", "Pt", "Pt", "Pt", "Pt", "Pt", "Pt", "Pt", "Pt", "Si", "Si", "Si", "Si", "Si", "Si", "Si", "Si", "Pt", "Pt", "Si", "Si", "Si", "Si", "Si", "Si", "Si", "Si", "Si", "Si", "Si", "Si", "Si", "Si", "Si", "Si", "Si", "Si", "Si", "Si", "Si", "Si", "Si", "Si", "Si", "Si", "Si", "Si", "Si", "Si", "Si", "Si", "Si", "Si", "Si", "Si", "Si", "Si", "Si", "Si", "Si", "Si", "Si", "Si", "Si", "Si", "Si", "Si", "Si", "Si", "Si", "Si", "Si", "Si", "Si", "Si", "Si", "Si", "Si", "Si", "Si", "Si", "Si", "Si", "Si", "Si", "Si", "Si", "Si", "Si", "Si", "Si", "Si", "Si", "Si", "Si", "Si", "Si", "Si", "Si", "Si", "Si", "Si", "Si", "Si", "Si", "Si", "Si", "Si", "Si", "Si", "Si", "Si", "Si", "Si", "Si", "Pt", "Pt", "Si", "Si", "Si", "Si", "Si", "Si", "Si", "Si", "Pt", "Pt", "Pt", "Pt", "Pt", "Pt", "Pt", "Pt", "Zn", "Zn", "Zn", "Zn", "Zn", "Zn", "Zn", "Zn", "Pt", "Pt", "Pt", "Pt", "Pt", "Pt", "Pt", "Pt", "Zn", "Zn", "Zn", "Zn", "Zn", "Zn", "Zn", "Zn", "Pt", "Pt", "Pt", "Pt", "Pt", "Pt", "Pt", "Pt", "Zn", "Zn", "Zn", "Zn", "Zn", "Zn", "Zn", "Zn"], "cartesian_positions_angstrom": [[-7.322, -0.061, -16.187], [-4.457, -8.165, -16.178], [-7.731, -9.526, -16.151], [-1.968, -4.071, -16.105], [-8.689, -6.799, -16.117], [-5.467, -5.475, -16.084], [-6.335, -2.75, -16.068], [-2.903, -1.355, -16.085], [-9.953, -8.897, -14.991], [-3.249, -6.144, -14.941], [-5.109, -0.742, -14.888], [-5.556, -10.15, -14.85], [-4.111, -3.362, -14.759], [-0.807, -2.103, -14.689], [-6.603, -7.499, -14.686], [-7.54, -4.702, -14.642], [-2.152, -4.432, -13.299], [-10.977, -10.726, -13.313], [-4.188, -8.088, -13.32], [-8.088, -9.815, -13.261], [-5.227, -5.227, -13.211], [-9.049, -7.126, -13.214], [-6.179, -2.418, -13.174], [-2.062, -0.779, -12.752], [-6.009, -9.25, -12.292], [-7.281, -6.022, -12.182], [-3.316, -6.185, -11.99], [-9.93, -8.975, -11.98], [-4.299, -0.959, -11.887], [-4.765, -3.447, -11.639], [-2.377, -2.859, -11.597], [-7.778, -1.421, -11.546], [-7.768, -3.865, -11.078], [-5.575, -7.287, -11.023], [-7.835, -10.852, -9.701], [-5.827, -9.446, -9.732], [-7.027, -5.822, -9.732], [-9.764, -9.522, -9.671], [-3.738, -5.595, -9.664], [-0.089, -0.055, -9.602], [-1.939, -3.985, -9.577], [-5.587, -4.0, -9.536], [-3.836, -1.292, -7.723], [-9.629, -8.17, -7.747], [-5.775, -8.216, -7.686], [-7.684, -6.832, -7.714], [-3.844, -6.846, -7.683], [-7.706, -1.352, -7.66], [-1.931, -2.69, -7.639], [-5.737, -2.648, -7.644], [-9.601, -9.509, -5.787], [-5.758, -9.532, -5.746], [-5.763, -4.081, -5.772], [-1.935, -4.086, -5.757], [-7.697, -5.437, -5.794], [-3.848, -5.449, -5.776], [-3.837, 0.015, -5.764], [0.015, 0.01, -5.75], [-7.693, -6.8, -3.846], [-3.846, -6.8, -3.846], [-3.846, -1.36, -3.846], [-7.693, -1.36, -3.846], [-5.77, -2.72, -3.846], [-1.923, -2.72, -3.846], [-5.77, -8.159, -3.846], [-9.616, -8.159, -3.846], [-5.77, -4.08, -1.923], [-1.923, -4.08, -1.923], [-5.77, -9.519, -1.923], [-9.616, -9.519, -1.923], [-3.846, 0.0, -1.923], [0.0, 0.0, -1.923], [-3.846, -5.44, -1.923], [-7.693, -5.44, -1.923], [-3.846, -1.36, 0.0], [-7.693, -1.36, 0.0], [-3.846, -6.8, 0.0], [-7.693, -6.8, 0.0], [-5.77, -8.159, 0.0], [-9.616, -8.159, 0.0], [-1.923, -2.72, 0.0], [-5.77, -2.72, 0.0], [-5.77, -9.519, 1.923], [-9.616, -9.519, 1.923], [-1.923, -4.08, 1.923], [-5.77, -4.08, 1.923], [-3.846, -5.44, 1.923], [-7.693, -5.44, 1.923], [0.0, 0.0, 1.923], [-3.846, 0.0, 1.923], [-3.846, -6.8, 3.846], [-7.693, -6.8, 3.846], [-7.693, -1.36, 3.846], [-3.846, -1.36, 3.846], [-1.923, -2.72, 3.846], [-5.77, -2.72, 3.846], [-9.616, -8.159, 3.846], [-5.77, -8.159, 3.846], [-1.926, -4.082, 5.775], [-5.777, -4.084, 5.781], [-9.621, -9.517, 5.776], [-5.769, -9.525, 5.761], [-0.001, -0.004, 5.764], [-3.855, 0.003, 5.752], [-7.698, -5.445, 5.778], [-3.85, -5.437, 5.775], [-3.877, -1.372, 7.655], [-7.707, -1.374, 7.678], [-5.753, -8.152, 7.67], [-7.681, -6.803, 7.707], [-3.834, -6.796, 7.702], [-1.947, -2.715, 7.7], [-9.613, -8.153, 7.706], [-5.791, -2.744, 7.73], [-7.702, -10.822, 9.502], [-7.705, -0.01, 9.585], [-5.789, -9.498, 9.585], [-1.943, -4.089, 9.62], [-9.663, -9.52, 9.632], [-3.854, -5.465, 9.654], [-7.72, -5.469, 9.655], [-5.756, -4.133, 9.667], [-3.73, -1.23, 11.412], [-7.491, -1.476, 11.413], [-5.955, -8.149, 11.506], [-4.03, -6.805, 11.581], [-5.465, -2.785, 11.577], [-9.834, -8.206, 11.593], [-7.938, -6.748, 11.659], [-1.452, -3.14, 11.711], [-1.874, -0.965, 12.897], [-8.729, -4.948, 13.22], [-4.357, -0.174, 13.443], [-5.904, -9.462, 13.47], [-6.768, -0.779, 13.518], [-10.075, -9.031, 13.829], [-4.078, -6.179, 13.872], [-5.14, -3.239, 13.921], [-7.523, -6.764, 14.215], [-1.497, -2.863, 14.306], [-7.903, -9.101, 14.816], [-4.124, -10.296, 14.977], [-3.168, -4.344, 15.103], [-6.033, -5.119, 15.122], [-9.832, -6.966, 15.12], [-5.364, -7.794, 15.16], [-3.786, -1.623, 15.203], [-7.025, -2.418, 15.241], [-8.363, -4.693, 16.562], [-5.831, -0.5, 16.619], [-6.352, -10.169, 16.652], [-1.576, -1.895, 16.732], [-10.726, -8.738, 16.753], [-7.394, -7.367, 16.83], [-4.073, -6.095, 16.846], [-4.978, -3.316, 16.845], [-4.182, -10.774, 17.959], [-8.528, -9.441, 17.99], [-2.766, -4.015, 18.019], [-9.528, -6.699, 18.053], [-6.239, -5.353, 18.073], [-3.725, -1.258, 18.025], [-7.176, -2.664, 18.05], [-5.234, -8.104, 18.09], [-1.596, -1.955, 19.459], [-5.916, -0.612, 19.41], [-6.386, -10.13, 19.446], [-4.023, -6.042, 19.502], [-8.345, -4.68, 19.476], [-4.954, -3.318, 19.478], [-10.717, -8.745, 19.458], [-7.375, -7.393, 19.52], [-7.118, -2.652, 20.827], [-3.76, -1.277, 20.823], [-4.221, -10.797, 20.802], [-9.546, -6.719, 20.87], [-6.15, -5.364, 20.892], [-2.806, -4.009, 20.856], [-8.571, -9.444, 20.83], [-5.199, -8.091, 20.887], [-1.59, -1.959, 22.193], [-5.922, -0.601, 22.185], [-6.414, -10.125, 22.222], [-3.999, -6.049, 22.296], [-8.32, -4.705, 22.252], [-4.944, -3.315, 22.236], [-10.726, -8.751, 22.226], [-7.376, -7.396, 22.264]]}, "structure_relaxed_in_r2scan": {"lattice_angstrom": [[-7.693, 0.0, 0.0], [-3.846, -10.879, 0.0], [0.141, -2.616, 39.787]], "species": ["Pt", "Pt", "Pt", "Pt", "Pt", "Pt", "Pt", "Pt", "Zn", "Zn", "Zn", "Zn", "Zn", "Zn", "Zn", "Zn", "Pt", "Pt", "Pt", "Pt", "Pt", "Pt", "Pt", "Pt", "Si", "Si", "Si", "Si", "Si", "Si", "Si", "Si", "Pt", "Pt", "Si", "Si", "Si", "Si", "Si", "Si", "Si", "Si", "Si", "Si", "Si", "Si", "Si", "Si", "Si", "Si", "Si", "Si", "Si", "Si", "Si", "Si", "Si", "Si", "Si", "Si", "Si", "Si", "Si", "Si", "Si", "Si", "Si", "Si", "Si", "Si", "Si", "Si", "Si", "Si", "Si", "Si", "Si", "Si", "Si", "Si", "Si", "Si", "Si", "Si", "Si", "Si", "Si", "Si", "Si", "Si", "Si", "Si", "Si", "Si", "Si", "Si", "Si", "Si", "Si", "Si", "Si", "Si", "Si", "Si", "Si", "Si", "Si", "Si", "Si", "Si", "Si", "Si", "Si", "Si", "Si", "Si", "Si", "Si", "Si", "Si", "Si", "Si", "Si", "Si", "Si", "Si", "Si", "Si", "Si", "Si", "Pt", "Pt", "Si", "Si", "Si", "Si", "Si", "Si", "Si", "Si", "Pt", "Pt", "Pt", "Pt", "Pt", "Pt", "Pt", "Pt", "Zn", "Zn", "Zn", "Zn", "Zn", "Zn", "Zn", "Zn", "Pt", "Pt", "Pt", "Pt", "Pt", "Pt", "Pt", "Pt", "Zn", "Zn", "Zn", "Zn", "Zn", "Zn", "Zn", "Zn", "Pt", "Pt", "Pt", "Pt", "Pt", "Pt", "Pt", "Pt", "Zn", "Zn", "Zn", "Zn", "Zn", "Zn", "Zn", "Zn"], "cartesian_positions_angstrom": [[-7.297, -0.074, -16.202], [-4.448, -8.176, -16.171], [-7.718, -9.534, -16.151], [-1.94, -4.081, -16.119], [-8.664, -6.81, -16.135], [-5.453, -5.505, -16.084], [-6.318, -2.777, -16.055], [-2.876, -1.353, -16.066], [-9.939, -8.898, -14.995], [-3.209, -6.151, -14.977], [-5.116, -0.742, -14.897], [-5.535, -10.17, -14.889], [-4.084, -3.361, -14.759], [-0.771, -2.135, -14.677], [-6.604, -7.535, -14.698], [-7.526, -4.738, -14.681], [-2.121, -4.427, -13.319], [-11.024, -10.681, -13.305], [-4.143, -7.991, -13.27], [-8.079, -9.83, -13.237], [-5.198, -5.263, -13.22], [-9.038, -7.11, -13.207], [-6.171, -2.388, -13.145], [-2.121, -0.817, -12.798], [-5.919, -9.328, -12.377], [-7.298, -5.935, -12.205], [-3.297, -6.129, -11.956], [-9.918, -8.963, -11.982], [-4.351, -1.01, -11.913], [-4.803, -3.482, -11.628], [-2.417, -2.863, -11.599], [-7.811, -1.412, -11.566], [-7.771, -3.859, -11.056], [-5.744, -7.382, -11.049], [-7.871, -10.883, -9.723], [-5.897, -9.483, -9.713], [-7.063, -5.834, -9.728], [-9.787, -9.516, -9.67], [-3.602, -5.529, -9.631], [-0.124, -0.048, -9.616], [-1.913, -3.917, -9.556], [-5.55, -4.094, -9.51], [-3.858, -1.291, -7.724], [-9.63, -8.18, -7.734], [-5.792, -8.209, -7.706], [-7.706, -6.819, -7.704], [-3.843, -6.852, -7.71], [-7.698, -1.345, -7.667], [-1.935, -2.659, -7.618], [-5.744, -2.676, -7.665], [-9.6, -9.509, -5.778], [-5.756, -9.525, -5.756], [-5.77, -4.08, -5.773], [-1.944, -4.084, -5.758], [-7.705, -5.434, -5.788], [-3.858, -5.46, -5.792], [-3.84, 0.014, -5.767], [0.02, 0.009, -5.755], [-7.693, -6.8, -3.846], [-3.846, -6.8, -3.846], [-3.846, -1.36, -3.846], [-7.693, -1.36, -3.846], [-5.77, -2.72, -3.846], [-1.923, -2.72, -3.846], [-5.77, -8.159, -3.846], [-9.616, -8.159, -3.846], [-5.77, -4.08, -1.923], [-1.923, -4.08, -1.923], [-5.77, -9.519, -1.923], [-9.616, -9.519, -1.923], [-3.846, 0.0, -1.923], [0.0, 0.0, -1.923], [-3.846, -5.44, -1.923], [-7.693, -5.44, -1.923], [-3.846, -1.36, 0.0], [-7.693, -1.36, 0.0], [-3.846, -6.8, 0.0], [-7.693, -6.8, 0.0], [-5.77, -8.159, 0.0], [-9.616, -8.159, 0.0], [-1.923, -2.72, 0.0], [-5.77, -2.72, 0.0], [-5.77, -9.519, 1.923], [-9.616, -9.519, 1.923], [-1.923, -4.08, 1.923], [-5.77, -4.08, 1.923], [-3.846, -5.44, 1.923], [-7.693, -5.44, 1.923], [0.0, 0.0, 1.923], [-3.846, 0.0, 1.923], [-3.846, -6.8, 3.846], [-7.693, -6.8, 3.846], [-7.693, -1.36, 3.846], [-3.846, -1.36, 3.846], [-1.923, -2.72, 3.846], [-5.77, -2.72, 3.846], [-9.616, -8.159, 3.846], [-5.77, -8.159, 3.846], [-1.926, -4.076, 5.776], [-5.777, -4.075, 5.786], [-9.618, -9.514, 5.778], [-5.768, -9.522, 5.766], [0.002, -0.002, 5.766], [-3.854, 0.001, 5.757], [-7.696, -5.441, 5.776], [-3.848, -5.431, 5.773], [-3.874, -1.365, 7.668], [-7.706, -1.365, 7.686], [-5.744, -8.146, 7.674], [-7.678, -6.801, 7.7], [-3.828, -6.786, 7.695], [-1.941, -2.71, 7.703], [-9.612, -8.149, 7.705], [-5.79, -2.739, 7.741], [-7.698, -10.803, 9.509], [-7.701, 0.001, 9.592], [-5.78, -9.482, 9.595], [-1.928, -4.077, 9.623], [-9.659, -9.504, 9.634], [-3.838, -5.453, 9.643], [-7.711, -5.476, 9.648], [-5.75, -4.129, 9.674], [-3.786, -1.175, 11.438], [-7.499, -1.445, 11.431], [-5.93, -8.135, 11.526], [-4.003, -6.79, 11.567], [-5.46, -2.772, 11.582], [-9.816, -8.211, 11.607], [-7.925, -6.753, 11.639], [-1.38, -3.173, 11.714], [-1.905, -1.035, 12.899], [-8.735, -5.01, 13.22], [-4.366, -0.151, 13.472], [-5.874, -9.502, 13.453], [-6.747, -0.76, 13.536], [-10.075, -9.087, 13.845], [-4.061, -6.179, 13.858], [-5.169, -3.211, 13.925], [-7.511, -6.734, 14.272], [-1.497, -2.915, 14.279], [-7.871, -9.053, 14.783], [-4.147, -10.338, 15.008], [-3.193, -4.342, 15.098], [-5.977, -5.126, 15.128], [-9.867, -6.996, 15.128], [-5.33, -7.81, 15.152], [-3.784, -1.625, 15.21], [-7.051, -2.413, 15.24], [-8.357, -4.709, 16.571], [-5.835, -0.494, 16.616], [-6.36, -10.182, 16.637], [-1.595, -1.902, 16.727], [-10.741, -8.758, 16.774], [-7.376, -7.363, 16.838], [-4.059, -6.102, 16.883], [-4.982, -3.311, 16.864], [-4.195, -10.801, 17.961], [-8.524, -9.425, 17.975], [-2.759, -3.999, 18.026], [-9.513, -6.686, 18.054], [-6.234, -5.355, 18.081], [-3.737, -1.243, 18.035], [-7.195, -2.686, 18.038], [-5.237, -8.124, 18.098], [-1.603, -1.953, 19.462], [-5.929, -0.619, 19.403], [-6.393, -10.137, 19.438], [-4.027, -6.039, 19.506], [-8.347, -4.69, 19.484], [-4.95, -3.325, 19.476], [-10.717, -8.747, 19.449], [-7.371, -7.39, 19.518], [-7.118, -2.646, 20.813], [-3.78, -1.289, 20.826], [-4.231, -10.785, 20.794], [-9.554, -6.732, 20.864], [-6.152, -5.345, 20.912], [-2.798, -4.016, 20.869], [-8.568, -9.455, 20.817], [-5.198, -8.078, 20.899], [-1.594, -1.953, 22.188], [-5.938, -0.598, 22.188], [-6.418, -10.131, 22.215], [-4.002, -6.048, 22.307], [-8.325, -4.704, 22.266], [-4.944, -3.322, 22.244], [-10.728, -8.76, 22.214], [-7.38, -7.393, 22.249]]}}], "notes_on_the_results": {"notes": ["in 1 of its 4 cells the two crystals have mixed, so the interface isn't abrupt: the barrier there is that of the mixed layer found, and not of the contact's own crystal and face, and the interface energy includes the heat of that reaction, as far as this thin cell and short search let it go", "the search could add or remove atoms at the chemical potentials given, as if from a reservoir, and the interface energy includes what that gained; had the two crystals been their only source, with pure elements left over, the same cells would give 0.80 J/m², or less if those elements reacted in turn"]}, "run_times": ["structure search with the learned potential PET-MAD, 7 runs (146 to 241 atoms): 929 to 1,319 s each on 16 vCPUs (AMD EPYC).", "r²SCAN relaxation in our DFT code, 4 runs (146 to 238 atoms): 249 to 536 s each on 16 vCPUs (Intel Xeon).", "r²SCAN single point in our DFT code (238 atoms): 394 s on 60 vCPUs (AMD EPYC).", "r²SCAN single point in our DFT code, 3 runs (146 to 188 atoms): 125 to 376 s each on 16 vCPUs (AMD EPYC)."]}